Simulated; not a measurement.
{"formula": "Ca3Si2O7", "space_group": "Ima2", "property": "lattice thermal conductivity", "of": {"temperature_K": 300}, "method": {"name": "the phonons' Boltzmann equation with three-phonon, four-phonon and isotope scattering, and wave-like tunnelling between branches, on forces from r²SCAN", "program": "The DFT code, phono3py 4.13 and FourPhonon 1.3, with our own scripts for the force constants", "known_error": "Our test against measurement left out runs that failed such a check."}, "notes": ["An element's sites are numbered in the order in which the structure lists them.", "Wavevectors q are in the reciprocal axes of the conventional cell. After ≡ comes the shortest equivalent one.", "The remaining notes are on the crystal's structure and ground state.", "The gap in r²SCAN is typically 20 to 30% too narrow, by our tests."], "caution": "Some of these results are doubtful; see the notes after them.", "structure": {"cell": {"a": 21.97, "b": 5.084, "c": 11.436}, "sites": [["Ca", "4a", 0, 0, 0], ["Ca", "4b", 0.25, 0.0011, 0.2984], ["Ca", "8c", 0.1043, 0.5031, 0.23], ["Ca", "8c", 0.1682, 0.5032, 0.5231], ["Si", "4a", 0, 0, 0.2527], ["Si", "4b", 0.25, 0.5728, 0.1092], ["Si", "8c", 0.1004, 0.0588, 0.4204], ["O", "4b", 0.25, 0.2473, 0.6095], ["O", "4b", 0.25, 0.7078, 0.9779], ["O", "8c", 0.041, 0.1878, 0.3429], ["O", "8c", 0.0419, 0.6788, 0.6716], ["O", "8c", 0.0917, 0.1931, 0.5476], ["O", "8c", 0.0962, 0.7426, 0.4156], ["O", "8c", 0.1589, 0.1983, 0.3584], ["O", "8c", 0.1912, 0.7032, 0.176]], "relaxed_in": "r²SCAN", "starting_structure": "a measured one from the Crystallography Open Database"}, "values": {"conductivity_W_per_m_K": null}, "ground_state": {"method": "r²SCAN", "program": "dft", "energy_above_hull_meV_per_atom": 1, "magnetic_order": "none"}, "notes_on_the_results": {"notes": ["The conductivity isn't settled, since the mesh of phonons is too coarse for it.", "The solution itself came to 2.40 W/(m K), as a mean over directions. That and the figures below may be far off, and count as no values. The force constants were fitted to the forces in 70 randomly displaced supercells, with Born charges found by perturbation theory with r²SCAN.", "By direction, the solution came to 2.13 W/(m K) along a, 2.57 along b and 2.50 along c.", "The heat capacity is 2.19 MJ/(m³ K). In displacements as large as classical thermal motion's, the cubic forces are 14% of the harmonic ones. The strongest bonds set that figure, which says little of a loosely held atom. Over all the modes, most of which carry little heat, the phonons' widths are on average 2.0% of their frequencies. Four-phonon collisions make 7% of the scattering of those that carry the heat.", "Half of the heat is carried by phonons below 64 cm⁻¹, and nine tenths below 157, in a spectrum that reaches 1069 and whose widest gap runs from 724 to 820. Half is carried by free paths of over 21 nm, in modes that hold 0.59% of the heat capacity. Half is carried by phonons that are faster than 3.5 km/s, and half by those that live longer than 6.1 ps. These medians follow whichever modes still carry the heat, so more scattering can raise them.", "By frequency, in steps of 25 cm⁻¹ from zero, the shares of the heat are 8, 20, 39, 13, 7, 3, 2, 2, 2 and 1%, with 4% above 250. By branch, counted from the lowest at each wavevector, the first 6 carry 30, 24, 14, 3, 6 and 2%, and the other 138 together 21%.", "These are the 8 modes with the largest shares of the heat on this mesh of 90 wavevectors, each with its number of equivalent wavevectors, its frequency, speed and lifetime, and their joint share: branch 3 at q = (0, 0, 1/3), ×2, 68 cm⁻¹, 6.4 km/s, 8.8 ps, 5.6%; branch 1 at q = (1/3, 0, 0), ×2, 19 cm⁻¹, 3.9 km/s, 61 ps, 5.1%; branch 1 at q = (1/3, 0, 1/3), ×4, 41 cm⁻¹, 3.6 km/s, 13 ps, 4.4%; branch 3 at q = (1/3, 0, 0), ×2, 34 cm⁻¹, 6.4 km/s, 17 ps, 3.9%; branch 2 at q = (1/3, 1/5, 0), ×4, 58 cm⁻¹, 3.9 km/s, 6.6 ps, 3.4%; branch 2 at q = (1/3, 0, 1/3), ×4, 46 cm⁻¹, 4.0 km/s, 8.1 ps, 3.4%; branch 1 at q = (1/3, 1/5, 1/3), ×8, 63 cm⁻¹, 3.1 km/s, 7.1 ps, 3.4%; branch 1 at q = (0, 1/5, 1/3), ×4, 63 cm⁻¹, 3.5 km/s, 9.5 ps, 3.3%. The modes nearest Γ also stand for the longer waves that the mesh misses, so their shares, and those of the lowest frequencies, depend on the mesh.", "It would be 6% higher without four-phonon scattering, the same with one isotope of each element, and the same by relaxation times, which treat every collision as resisting the flow. Tunnelling between modes gives 23% of it, or 0.56 W/(m K), which is left out of the shares of the heat above. Our own correction for the longest sound waves, which phono3py's mesh samples poorly, gives 11% of the conductivity. In grains of 100 nm, whose walls scatter every phonon, it is 1.98 W/(m K), or 82% as much. Of the heat in those grains, tunnelling aside, half is carried below 68 cm⁻¹ and nine tenths below 190, and the lowest three branches carry 61%. With the bulk crystal's tunnelling, the conductivity within such a grain is 1.71 W/(m K) along a, 2.21 along b and 2.01 along c. Tunnelling isn't calculated again for the mean values without four-phonon scattering, with one isotope of each element and in grains, but is held at 0.56 W/(m K).", "By the fitted force constants, the lowest optical mode at Γ is 86 cm⁻¹, with 54% of its kinetic energy on Ca (37% on Ca4 and 16% on Ca3), 36% on O (14% on O4) and 10% on Si; and the lowest mode of the waves that double the cell, at the zone-boundary point q = (0, 0, 1) ≡ (1, 0, 0), is 55 cm⁻¹, moving the atoms mostly along c, with 49% of its kinetic energy on Ca (25% on Ca4 and 12% on Ca2), 35% on O and 15% on Si.", "A separate calculation of its harmonic spectrum, by frozen waves, found no imaginary mode at its own wavevectors."]}, "run_times": {"this_property": ["Drawing of randomly displaced supercells: 8 s on 4 vCPUs (Intel Xeon).", "r²SCAN single point, 74 runs: from 11 s (144 atoms, 1 k-point) to 78 s (240 atoms, 3 k-points) on 16 vCPUs (AMD EPYC), summing to 36 min.", "r²SCAN DFPT permittivity and Born charges with their ground state (48 atoms, 24 k-points, further k-points of its own for the field's response): 58 s on 16 vCPUs (AMD EPYC).", "phono3py and FourPhonon, phonon Boltzmann transport with three-phonon scattering and randomly sampled four-phonon processes, after a fit of force constants to given forces (48 atoms, 90 three-phonon q-points): 24 min on 16 vCPUs (AMD EPYC).", "Together these used 16 vCPU-hours."]}}